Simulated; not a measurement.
{"formula": "Ca2Au7Sn", "space_group": "P-4m2", "property": "Bader charges", "method": {"name": "r²SCAN, with Bader's analysis of the density", "program": "our DFT code", "known_error": "In our tests on over 100 crystals, our DFT code's and VASP's mean charges of an element differed by 0.01 e in the median, and by about 0.3 e at most, in perchlorates, where our DFT code's match a calculation with all the electrons."}, "notes": ["Sites are numbered by element in the order of the structure's list, and are given only where an element's atoms differ by 0.05 e or more.", "A Bader charge is not an oxidation state: in a salt it's usually smaller, and in an alloy it also counts how the atoms share the space.", "Our own script averages the atoms' charges, and gives any maximum of the density on a bond between two like atoms of a non-metal or metalloid to those atoms.", "Electrons between the atoms, as in an electride, count as an atom's unless the density has a maximum there.", "The values leave out spin–orbit coupling."], "structure": {"cell": {"a": 4.049, "c": 13.296}, "sites": [["Ca", "2g", 0, 0.5, 0.2424], ["Au", "1a", 0, 0, 0], ["Au", "1b", 0.5, 0.5, 0], ["Au", "1c", 0.5, 0.5, 0.5], ["Au", "2g", 0, 0.5, 0.6527], ["Au", "2g", 0, 0.5, 0.8521], ["Sn", "1d", 0, 0, 0.5]], "relaxed_in": "r²SCAN", "starting_structure": "a calculated one from the Alexandria database"}, "values": {"mean_charges_e": {"Ca": 1.5, "Au": -0.53, "Sn": 0.69}, "charges_of_unlike_sites_e": {"Au1": -0.19, "Au2": -0.19, "Au3": -0.54, "Au4": -0.78, "Au5": -0.6}, "mean_basin_volumes_Å3": {"Ca": 14.2, "Au": 24.2, "Sn": 20.0}}, "ground_state": {"method": "r²SCAN", "program": "our DFT code", "energy_above_hull_meV_per_atom": 45, "magnetic_order": "none"}, "run_times": {"this_property": ["Our DFT code, r²SCAN single point with Bader charges (10 atoms, 392 k-points): 37 s on 4 vCPUs (AMD EPYC)."]}}